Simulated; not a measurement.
{"formula": "Zr2TiPd4Sb4", "space_group": "I-42m", "property": "spin–orbit splittings at the band edges", "method": {"name": "r²SCAN with spin–orbit coupling", "program": "dft", "known_error": "In our tests on 11 semiconductors with no atom heavier than tellurium, r²SCAN's split-off energies were typically 5% under the measured ones (in Carrier and Wei, arXiv:cond-mat/0403409), while its gaps are usually too narrow, and its spin splittings have had only one test against measurement (Sakano et al., arXiv:1205.3005)."}, "notes": ["The bands, and so the gap, were made self-consistent with spin–orbit coupling, with no atom moved.", "Coordinates of k are in the reciprocal axes of the conventional cell."], "caution": "The crystal's structure or ground state is in some doubt; see the notes after the results.", "values": {"r²SCAN_gap_without_the_coupling_eV": 0.65, "r²SCAN_gap_with_the_coupling_eV": 0.65, "valence_top_at": "near k = (0.51, 0.49, 0.01)", "conduction_bottom_at": "zone-boundary point k = (0, 0, 1)", "valence_spin_splitting_meV": 3, "valence_spin_splitting_coefficient_α_eV_Å": 0.14, "conduction_spin_splitting_meV": 0, "conduction_spin_splitting_coefficient_α_eV_Å": 0.15}, "structure": {"cell": {"a": 6.287, "c": 12.426}, "sites": [["Zr", "4d", 0, 0.5, 0.25], ["Ti", "2a", 0, 0, 0], ["Pd", "8i", 0.2336, 0.2336, 0.1255], ["Sb", "4c", 0, 0.5, 0], ["Sb", "4e", 0, 0, 0.2634]], "relaxed_in": "r²SCAN", "starting_structure": "a calculated one from the Open Quantum Materials Database"}, "ground_state": {"method": "r²SCAN", "program": "dft", "energy_above_hull_meV_per_atom": 6, "magnetic_order": "none"}, "notes_on_the_results": {"notes": ["Without the coupling, neither edge is a threefold level that lies clear of the other bands, so no split-off energy is given.", "Spins at the valence edge: the band's two branches lie 3.1 meV apart. The edge lies 0.012 Å⁻¹ from the zone-boundary point k = (0.5, 0.5, 0), where time reversal makes them meet, and under 1 meV higher than the band there. Near that point they part by 2αk, with a linear coefficient α of 0.14 eV Å along [1 −1 0] and next to nothing across it. The spins keep mostly to one axis, along [1 1 0]. Their component along it makes up 100% of their squared length, with each direction of k weighted by its splitting squared. The points that are equivalent to it, or nearly, have other axes, and over them all the share is 50%. Rashba's pattern makes up 44% of the spins' squared length, with the same weights.", "Spins at the conduction edge: the band's two branches lie within 1 meV of each other. Near the zone-boundary point k = (0, 0, 1) they part by 2αk, with a linear coefficient α of 0.15 eV Å across [0 0 1] and next to nothing along it. The spins turn the opposite way to k as k goes round the point, in Dresselhaus's pattern. Their component along any one axis makes up at most 50% of their squared length, with each direction of k weighted by its splitting squared. Rashba's pattern makes up 0% of the spins' squared length, with the same weights.", "The remaining notes are on the crystal's structure and ground state.", "Without spin–orbit coupling, a narrow gap in r²SCAN of a compound of Sb, Te, Hg or Tl can be too wide as well as too narrow."]}, "run_times": {"this_property": ["r²SCAN+SOC single point with band energies (11 atoms, 75 k-points, with a search for the band edges over many further k-points): 67 s on 16 vCPUs (AMD EPYC)."]}}